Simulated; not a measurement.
{"material": "amorphous La₆₆Ba₃₄ oxide", "nominal_atomic_percent": {"Ba": 14.59, "La": 28.33, "O": 57.08}, "how_its_cells_were_made": "The learned potential PET-MAD-S 1.6 cooled 6 melts of about 99 atoms (starting temperature 4000 to 4200 K) at 88 to 93 K/ps, with its pressure corrected to DFT's, to 45% of their starting temperature, and then to 300 K in a few ps. VASP, in r²SCAN+rVV10 without spin, then relaxed each glass's atoms and volume at 0 K. Springs kept the hot anions from pairing. So fast a quench leaves more disorder than a real glass has, and the composition may really crystallise or unmix.", "cell": "Number 2 of 6. One cell's values scatter about the glass's.", "atoms_in_the_cell": {"Ba": 15, "La": 28, "O": 57}, "structure": {"method": "A learned potential's quench, last relaxed in r²SCAN+rVV10 by our DFT code.", "cubic_cell_side_angstrom": 12.607, "positions_angstrom": {"Ba": [[6.8, 0.3, 3.44], [3.76, 10.41, 7.37], [8.9, 7.16, 6.18], [3.2, 2.9, 3.66], [4.94, 2.48, 0.57], [3.42, 7.2, 10.38], [10.68, 10.35, 7.86], [5.85, 4.2, 9.91], [1.31, 4.32, 7.33], [7.74, 0.82, 9.05], [12.18, 5.87, 4.61], [4.54, 9.77, 0.02], [3.44, 6.39, 4.67], [8.49, 6.63, 11.15], [0.98, 9.24, 5.55]], "La": [[4.48, 12.5, 10.31], [10.73, 9.94, 3.9], [11.57, 0.86, 10.84], [10.77, 9.67, 11.97], [10.48, 4.11, 8.86], [6.73, 8.95, 3.24], [7.51, 3.1, 5.97], [1.94, 0.18, 0.62], [10.5, 1.06, 6.16], [1.25, 0.93, 8.35], [8.53, 2.47, 12.14], [6.84, 9.43, 9.68], [3.65, 11.0, 3.52], [0.04, 3.48, 1.59], [12.35, 7.3, 8.05], [10.9, 0.01, 1.58], [7.45, 10.74, 6.39], [9.42, 2.96, 2.88], [12.41, 6.68, 11.32], [10.0, 6.9, 2.05], [6.68, 5.37, 2.83], [4.25, 2.08, 6.95], [1.25, 8.93, 1.72], [1.86, 3.33, 10.89], [1.06, 10.29, 10.15], [7.85, 11.43, 0.12], [2.87, 5.42, 1.0], [0.7, 0.18, 4.41]], "O": [[5.97, 7.05, 4.29], [10.72, 6.19, 9.81], [8.36, 4.61, 4.34], [12.53, 11.16, 2.81], [10.85, 4.8, 2.41], [1.6, 0.84, 10.83], [6.36, 1.99, 11.18], [6.27, 11.23, 11.11], [0.5, 8.87, 12.1], [11.45, 11.53, 5.46], [11.2, 5.38, 7.04], [2.97, 7.59, 0.41], [1.34, 6.72, 6.19], [10.49, 7.37, 12.6], [11.67, 8.96, 9.83], [12.37, 2.76, 9.47], [4.05, 0.18, 12.51], [1.38, 9.28, 8.13], [7.72, 3.69, 1.4], [2.65, 10.65, 1.35], [9.77, 10.49, 1.53], [8.55, 9.51, 11.28], [2.73, 8.83, 3.66], [2.9, 2.88, 8.83], [3.5, 10.27, 10.24], [3.39, 0.1, 8.14], [3.34, 3.93, 5.93], [6.13, 11.23, 8.2], [7.72, 7.22, 1.84], [2.16, 2.61, 0.75], [11.12, 8.37, 6.08], [12.24, 12.02, 9.08], [0.74, 4.91, 12.46], [8.56, 4.07, 10.42], [2.36, 11.41, 5.39], [11.05, 2.15, 0.27], [8.74, 1.58, 4.67], [0.32, 1.66, 6.31], [8.54, 9.28, 4.58], [6.17, 2.7, 7.89], [12.12, 11.78, 12.32], [8.14, 9.01, 7.73], [11.67, 1.68, 3.16], [5.75, 10.74, 4.75], [2.62, 0.48, 2.99], [5.97, 7.3, 10.13], [9.02, 12.21, 7.19], [1.51, 4.9, 2.98], [1.23, 6.01, 9.51], [3.83, 4.53, 11.59], [6.23, 10.76, 1.76], [8.56, 0.82, 1.55], [5.68, 2.04, 4.94], [9.26, 0.34, 11.19], [4.57, 4.59, 2.37], [9.27, 2.56, 7.47], [11.82, 8.05, 3.03]]}}, "density": {"method": "The volume that VASP's r²SCAN+rVV10 gave after the learned potential's quench.", "known_error": "It was 4% from the measured density (root mean square) in 45 oxide glasses and dense films.", "g_per_cm3": 5.69}, "thermal_conductivity": {"method": "Calculated by the harmonic theory of Allen and Feldman, in r²SCAN+rVV10 without spin, by our plane-wave PAW DFT code. That relaxed the cell's atoms again at its volume, to 0.003 eV/Å, and found its force constants by perturbation theory, at 500 eV and Γ. They were interpolated to 4×4×4 wavevectors, with the long-ranged forces of the Born charges. A mode's diffusivity sums its couplings to the others by the heat flux, and we gave that sum's delta function a Gaussian's standard deviation of 0.69 meV, which is four spacings of the lower half of the modes. The modes have Bose–Einstein statistics, and the structure is frozen at every temperature. Anharmonicity, the long free paths of sound waves, any electrons' heat and a film's interfaces are left out.", "known_error": "It usually reads low, and it failed its check on films. For about 55 bulk oxide glasses at room temperature, it gave a median 0.8 of the measured value, and 0.65 to 1.1 for eight in ten. About a quarter of those were measured as diffusivities, which we multiplied by our own heat capacities. For 19 oxide and nitride films the median was 0.8 too, but that range was 0.5 to 1.6, and it predicted the changes between one laboratory's films no better than assuming none. In–Zn and In–Ga–Zn oxides read 0.45 to 0.75, and no oxide of Hf or Zr could be checked. Other temperatures are nearly unchecked, and the cold values can be much lower still, as Si₃N₄'s was at 100 K.", "cautions": ["Some of these results are doubtful; see the notes after them."], "at_300_k_w_per_m_k": 0.595, "along_x_y_and_z_at_300_k_w_per_m_k": [0.595, 0.556, 0.635], "by_temperature_w_per_m_k": {"100 K": 0.389, "150 K": 0.485, "200 K": 0.541, "250 K": 0.574, "300 K": 0.595, "400 K": 0.619, "500 K": 0.631, "600 K": 0.638}, "notes_on_the_results": {"cautions": ["In this cell, the Bragg reflections are near or over our limit for a glass, so there may be some crystalline order."]}}, "dielectric_response": {"method": "Perturbation theory in r²SCAN+rVV10 by our DFT code, on a shifted 2×2×2 mesh, with the ions' part from the harmonic modes at Γ. One soft mode can dominate that part in a cell.", "known_error": "These weren't themselves checked against measurements. In 356 oxide cells both constants were a median 2% above those of a method in VASP, whose static constant erred by about 25% against measured oxides. That one was 1.6 to 1.8 times too high for five of nine films with much La or Zr, and only 0.4 to 0.6 of the four highest measured constants, those of Nb₂O₅, SrTa₂O₆, LaLuO₃ and a bismuth borate.", "electronic_dielectric_constant": 3.96, "static_dielectric_constant": 25.9, "mean_born_charges_e": {"Ba": 2.64, "La": 3.89, "O": -2.61}}, "run_times": ["r²SCAN+rVV10 relaxation, perturbation theory with a field and Allen–Feldman sums in our DFT code (100 atoms): 654 s on 16 vCPUs (AMD EPYC)."]}